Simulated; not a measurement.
{"formula": "LaP5", "space_group": "P2_1/m", "property": "Seebeck coefficient against doping and temperature", "of": {"carriers": "holes"}, "method": {"name": "Boltzmann equation at a constant relaxation time, on HSE06's bands with spin–orbit coupling, as our own script fitted them to its levels and r²SCAN's", "program": "The DFT code and BoltzTraP2 26.3.1", "known_error": "In our tests on 16 doped crystals with gaps under 1 eV in r²SCAN, it missed 66 measured coefficients by 20 μV/K in the median, and nine in ten by under 70. Our checks add no k-points between the lines that a note describes, so a value can occasionally be off by several times what they show, above all where many bands cross near an edge, as in a supercell."}, "notes": ["The undoped values hang on the gap, and the coefficient above all on the assumption that electrons and holes have the same relaxation time. At 300 K they hold only for a perfect crystal, since a real one's defects can outnumber so few carriers.", "Each mass is that of one parabolic band with as many holes and the same conductivity or Seebeck coefficient. Those are of the holes alone, and count the undoped crystal's own among them.", "The values without an axis are for grains of all orientations side by side. In so low a symmetry the axes are the conductivity's principal ones, which are found anew at each doping and temperature.", "While one sign of carrier conducts, the coefficient depends on how the relaxation time changes with energy, and not on its length. The second set of values has scattering in proportion to the density of states, which in doped crystals missed measurements by more, nearly always falling short, and sometimes had the wrong sign.", "The highest power factor is sought among the dopings of 10¹⁷ to 10²¹ per cm³ that give the coefficient the carriers' own sign, and leave the Fermi level within 0.5 eV of the gap.", "Doping only moves the Fermi level in the static crystal's bands, which is crude at 10²¹ per cm³. Phonon drag and polarons are left out, and whether the crystal can be so doped or so heated isn't calculated."], "caution": "The crystal's structure or ground state is in some doubt; see the notes after the results.", "values": {"net_doping_per_cm3": [1e+18, 1e+19, 1e+20, 1e+21], "seebeck_coefficient_microvolt_per_K": {"300 K": [484, 291, 132, 34], "600 K": [527, 399, 214, 65], "900 K": [22, 355, 260, 90]}, "seebeck_coefficient_with_scattering_by_density_of_states_microvolt_per_K": {"300 K": [414, 221, 70, 27], "600 K": [450, 324, 148, 46], "900 K": [-37, 282, 202, 63]}, "seebeck_coefficient_by_axis_microvolt_per_K": {"best conducting": {"300 K": [479, 285, 124, 35], "600 K": [526, 390, 206, 66], "900 K": [-8, 350, 268, 89]}, "second": {"300 K": [493, 300, 142, 34], "600 K": [571, 410, 224, 62], "900 K": [186, 404, 253, 86]}, "third": {"300 K": [472, 278, 124, 34], "600 K": [256, 380, 201, 80], "900 K": [-273, 86, 255, 122]}}, "conductivity_over_relaxation_time_1e18_per_ohm_m_s": {"300 K": [0.041, 0.41, 3.7, 29], "600 K": [0.039, 0.36, 3.4, 28], "900 K": [0.21, 0.38, 3.2, 27]}, "conductivity_over_relaxation_time_by_axis_1e18_per_ohm_m_s": {"best conducting": {"300 K": [0.065, 0.64, 5.6, 45], "600 K": [0.057, 0.52, 4.9, 43], "900 K": [0.3, 0.54, 4.6, 41]}, "second": {"300 K": [0.052, 0.52, 5.0, 38], "600 K": [0.053, 0.49, 4.9, 37], "900 K": [0.24, 0.53, 4.4, 35]}, "third": {"300 K": [0.0078, 0.076, 0.63, 3.7], "600 K": [0.0082, 0.06, 0.55, 3.9], "900 K": [0.1, 0.085, 0.5, 4.2]}}, "undoped_seebeck_coefficient_microvolt_per_K": {"300 K": null, "600 K": -55, "900 K": -57}, "undoped_seebeck_coefficient_with_scattering_by_density_of_states_microvolt_per_K": {"300 K": null, "600 K": -103, "900 K": -104}, "undoped_seebeck_coefficient_by_axis_microvolt_per_K": {"best conducting": {"300 K": null, "600 K": -105, "900 K": -96}, "second": {"300 K": 478, "600 K": 202, "900 K": 111}, "third": {"300 K": -534, "600 K": -372, "900 K": -293}}, "undoped_conductivity_over_relaxation_time_1e18_per_ohm_m_s": {"300 K": 1.6e-05, "600 K": 0.016, "900 K": 0.22}, "undoped_conductivity_over_relaxation_time_by_axis_1e18_per_ohm_m_s": {"best conducting": {"300 K": 2.3e-05, "600 K": 0.024, "900 K": 0.31}, "second": {"300 K": 1.4e-05, "600 K": 0.016, "900 K": 0.23}, "third": {"300 K": 9.9e-06, "600 K": 0.0094, "900 K": 0.11}}, "undoped_carriers_of_each_sign_per_cm3": {"300 K": 190000000000000.0, "600 K": 2.1e+17, "900 K": 2.9e+18}, "fermi_level_below_the_valence_band_top_eV": {"300 K": [-0.08, -0.01, 0.07, 0.28], "600 K": [-0.22, -0.1, 0.03, 0.28], "900 K": [-0.29, -0.2, -0.02, 0.27]}, "conductivity_mass_in_electron_masses": {"300 K": [0.68, 0.69, 0.75, 0.98], "600 K": [0.78, 0.79, 0.82, 1.0], "900 K": [0.86, 0.87, 0.89, 1.1]}, "seebeck_mass_in_electron_masses": {"300 K": [0.93, 0.95, 1.1, 1.1], "600 K": [1.1, 1.1, 1.2, 1.1], "900 K": [1.1, 1.1, 1.2, 1.1]}, "highest_power_factor_over_relaxation_time_1e10_W_per_m_K2_s": {"300 K": 6.9, "600 K": 18, "900 K": 28}, "doping_at_that_power_factor_per_cm3": {"300 K": 2e+20, "600 K": 3e+20, "900 K": 4e+20}, "seebeck_coefficient_at_that_power_factor_microvolt_per_K": {"300 K": 102, "600 K": 142, "900 K": 160}, "gap_of_these_bands_eV": 0.61}, "structure": {"cell": {"a": 5.575, "b": 9.707, "c": 10.023, "beta": 104.26}, "sites": [["La", "2e", 0.1183, 0.25, 0.473], ["La", "2e", 0.1465, 0.25, 0.9951], ["P", "2e", 0.5623, 0.25, 0.344], ["P", "2e", 0.588, 0.25, 0.8557], ["P", "4f", 0.0848, 0.5337, 0.842], ["P", "4f", 0.1293, 0.5409, 0.361], ["P", "4f", 0.444, 0.5846, 0.8089], ["P", "4f", 0.4719, 0.5933, 0.3095]], "relaxed_in": "r²SCAN", "starting_structure": "a calculated one from the Materials Project"}, "ground_state": {"method": "r²SCAN", "program": "dft", "energy_above_hull_meV_per_atom": 0, "magnetic_order": "none"}, "notes_on_the_results": {"notes": ["The bands are r²SCAN's, corrected by a fit to HSE06's own levels at 36 k-points. Near the edges the fit misses a point that is left out of it by about 6 meV, on average.", "The bands have a gap of 0.61 eV, against a gap of 0.31 eV in r²SCAN with spin–orbit coupling. HSE06 was made self-consistent on a thin k-mesh, which can widen a narrow gap by about 0.05 eV. HSE06 places f bands only roughly, so these results would be unreliable if the narrow f bands of La lay near a band edge, which this calculation doesn't tell.", "Within 0.3 eV of their top, the valence bands have maxima at Γ (one valley).", "The sums count the calculated bands' states within 1.2 eV of the band edges, with BoltzTraP2's limit on the Fermi function's argument (fd._FD_XMAX) set to 60. For the second set, our script finds the mean squared velocity at each energy in bins of 0.005 meV, on up to eight randomly shifted k-meshes.", "BoltzTraP2 interpolated the bands from 836 k-points that symmetry leaves distinct, and misses further points near the edges by about 1 meV. The crystal's lattice planes lie up to 9.7 Å apart, so each k-point near a band edge was put on a line of 12 across the zone, at right angles to those planes. As a check, the sums were repeated with lines of half as many, and with a Fourier series that is smoother from one line to the next, each time with other random shifts. That changes the given tables of Seebeck coefficients and conductivities by 5% or less, with a coefficient's size taken as at least 86 μV/K and at most 500. Any that it changes by over 5%, or doesn't give, is null, as is an axis's coefficient wherever its conductivity is. So is any mass or power factor that rests on one, or itself changes by over 10%, or whose best doping isn't settled.", "The undoped crystal's own electrons and holes change the coefficient by 10 μV/K or more up to 10¹⁸ per cm³ at 600 K and up to 10¹⁹ at 900 K, and the second set's often at heavier doping and lower temperature too. Those values hang on the gap, and on giving electrons and holes the same relaxation time.", "The remaining notes are on the crystal's structure and ground state.", "In r²SCAN, a gap as narrow as this crystal's is often half the real one, or less."]}, "run_times": {"this_property": ["r²SCAN+SOC single point with band energies, 15 runs (24 atoms, 45 k-points): from 26 s (bands at 4 k-points) to 7.5 min (bands at 82 k-points) on 16 vCPUs, summing to 47 min.", "Gaussian-process model of a hybrid's correction to the bands, 3 runs: 1 s each on 4 vCPUs (AMD EPYC), summing to 3 s.", "HSE06+SOC single point with band energies, 3 runs (24 atoms, 12 k-points, light settings): from 2.4 min (bands at 9 k-points) to 3.3 min (bands at 12 k-points) on 32 vCPUs (AMD EPYC), summing to 8.5 min.", "BoltzTraP2, band interpolation and Boltzmann transport, 3 runs (24 atoms, 9 bands): from 6 s (836 irreducible k-points) to 7 s (728 irreducible k-points) on 4 vCPUs (AMD EPYC), summing to 20 s.", "BoltzTraP2, band interpolation and search for valleys (24 atoms, 9 bands, 354 irreducible k-points): 3 s on 4 vCPUs (AMD EPYC).", "Together these used 17 vCPU-hours."]}}